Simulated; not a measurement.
{"formula": "Cs4Bi2CuCl12", "space_group": "C2/m", "property": "band gap", "method": {"name": "HSE06, without phonons or spin–orbit coupling, but for the values that name the coupling", "program": "dft", "known_error": "In our tests on 44 magnetic insulators of 3d metals, HSE06 missed the measured gap, mostly an edge of absorption, by 0.7 eV on average, and was usually too wide."}, "notes": ["That is with the moments along c, and is only an estimate, since a magnet's band edges may be other states in the two methods.", "The remaining notes are on the crystal's structure and ground state.", "r²SCAN binds monovalent Cu in halides too weakly against divalent Cu and the metal, by 0.3 to 0.5 eV for each Cu atom in our tests against measurement. So it makes the real CuCl, CuBr and CuI unstable, and halides with less Cu too stable.", "r²SCAN+rVV10 can choose the wrong magnetic order, or give one to a crystal that really has none."], "caution": "The crystal's structure or ground state is in some doubt; see the notes after the results.", "structure": {"cell": {"a": 13.063, "b": 7.296, "c": 13.066, "beta": 111.95}, "sites": [["Cs", "4i", 0.1231, 0, 0.3768], ["Cs", "4i", 0.3739, 0, 0.1268], ["Bi", "4i", 0.2504, 0, 0.7449], ["Cu", "2a", 0, 0, 0], ["Cl", "4i", 0.1272, 0, 0.8747], ["Cl", "4i", 0.375, 0, 0.6265], ["Cl", "8j", 0.1111, 0.2249, 0.1119], ["Cl", "8j", 0.1274, 0.2515, 0.625]], "relaxed_in": "r²SCAN+rVV10", "starting_structure": "a guess, made by putting other elements into another crystal's structure, and relaxing or resizing it with learned potentials"}, "values": {"band_gap_eV": 1.93, "gap_type": null, "least_direct_gap_eV": null, "band_gap_with_spin_orbit_eV": 1.92, "sizes_of_the_largest_moments_within_atomic_spheres_μB": {"Cu": 0.64}}, "ground_state": {"method": "r²SCAN+rVV10", "program": "dft", "energy_above_hull_meV_per_atom": 1, "band_gap_eV": 0.67, "band_gap_with_spin_orbit_eV": 0.66, "magnetic_order": "antiferromagnetic"}, "notes_on_the_results": {"notes": ["Whether the gap is direct is left open, since the calculated cell, of 38 atoms, is nearly 4 copies of a smaller one, whose bands it folds together.", "The gap with spin–orbit coupling is HSE06's, less the 0.01 eV that the coupling takes from the gap in r²SCAN+rVV10 on this structure.", "The coupling changes the ground state's gap by at most a third, and on average narrows its direct gaps by under a third of the least one, so the bands are taken not to be inverted by it.", "The remaining notes are on the crystal's structure and ground state.", "The ground state's band edges weren't searched for again with spin–orbit coupling, so its gap with that may be too wide."]}, "run_times": {"this_property": ["HSE06 single point with band energies (38 atoms, 6 k-points, bands at 7 k-points, spin-polarised): 2.6 min on 32 vCPUs (Intel Xeon)."]}}